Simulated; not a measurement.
{"formula": "BaZn2(AsO4)2", "space_group": "P2_1/c", "property": "point defect", "of": {"defect": "La on Ba's site"}, "method": {"name": "r²SCAN supercell at one k-point, searched from several starting structures in PBEsol, relaxed in VASP, given its energies by single points in our DFT code, corrected for its size, and set against HSE06's band edges", "program": "VASP 6.6.1 for the supercells' structures, with our DFT code for their energies, our DFT code for the band edges and the permittivity, and pydefect 0.10.1 for the correction", "known_error": "Twenty donors' levels were 0.15 eV from measured ones on average, but the seven deeper than 0.1 eV were 0.4 off and the worst 1.4; formation energies were 0.5 eV off for Schottky and Frenkel pairs, nearly all in halides, and a like calculation of neutral oxygen vacancies was 0.8 eV off. All those tests but the oxygen vacancies' had VASP's energies for the supercells, and not our DFT code's. The cells weren't relaxed again in our DFT code, which would usually change the energies only slightly."}, "notes": ["Charges from +1 to −1 were calculated, in a supercell of 104 atoms whose images lie 12.7 Å apart. There, at one mean-value k-point, away from Γ, VASP relaxed eleven defect structures with PBEsol, and then, with r²SCAN, the best at each charge that the defect held. A relaxation stops, often at its first step in the second functional, once it is predicted to gain under 4 meV more in the first or 8 meV in the second, and that gain is counted. One that runs out of steps may have up to 50 meV left. The size correction (after Kumagai and Oba) uses a static permittivity of 7.2 to 7.5 by axis.", "The remaining notes are on the crystal's structure and ground state.", "The gap in r²SCAN is typically 20 to 30% too narrow, by our tests."], "caution": "Some of these results are doubtful; see the notes after them.", "values": {"host_band_gap_eV": 5.2, "stable_charges": null, "transition_levels": [{"charges": "+1/0", "above_valence_band_eV": null, "below_conduction_band_eV": null}, {"charges": "0/-1", "above_valence_band_eV": null, "below_conduction_band_eV": null}], "formation_energy_with_fermi_level_at_valence_band_top_eV": {"+1": -2.15, "0": null, "-1": 5.96}, "formation_energy_with_fermi_level_in_mid_gap_eV": 0.44, "growth_for_these_energies": {"favours_the_defect": "most", "chemical_potentials_from_elements_at_0_K_eV": {"La": -8.22, "Ba": -6.34}, "in_equilibrium_with": ["solid LaAsO₄ from the Materials Project", "solid Zn₇O₂(AsO₆)(AsO₄) (structure by analogy)", "solid Zn₃(AsO₄)₂ from the Materials Project", "solid Zn₃As₂O₆ from the Materials Project"]}, "unpaired_electrons": {"+1": 0, "0": 1, "-1": 0}}, "structure": {"cell": {"a": 8.831, "b": 10.027, "c": 9.405, "beta": 91.41}, "sites": [["Ba", "4e", 0.2491, 0.0855, 0.1097], ["Zn", "4e", 0.0804, 0.6857, 0.0568], ["Zn", "4e", 0.4291, 0.0758, 0.7194], ["As", "4e", 0.0598, 0.0861, 0.7431], ["As", "4e", 0.4476, 0.7007, 0.067], ["O", "4e", 0.0093, 0.0638, 0.3076], ["O", "4e", 0.06, 0.1958, 0.6081], ["O", "4e", 0.0547, 0.6308, 0.6226], ["O", "4e", 0.2364, 0.08, 0.8174], ["O", "4e", 0.282, 0.6424, 0.0018], ["O", "4e", 0.4195, 0.1942, 0.5594], ["O", "4e", 0.4383, 0.6381, 0.6206], ["O", "4e", 0.4903, 0.1032, 0.2959]], "relaxed_in": "r²SCAN", "starting_structure": "a measured one from the Crystallography Open Database"}, "ground_state": {"method": "r²SCAN", "program": "our DFT code", "energy_above_hull_meV_per_atom": 0, "magnetic_order": "none"}, "notes_on_the_results": {"notes": ["Aligned by the mean electrostatic potential, HSE06's valence-band top lies 0.90 eV below r²SCAN's, and its conduction-band bottom 0.44 eV above r²SCAN's, whose gap is 3.86 eV with the supercell's settings. Unless it is said below, a deep level stays put while those edges move, so its depth changes by that edge's shift.", "The formation energies and levels are from single points in our DFT code with r²SCAN, at the same k-point, on the structures that VASP relaxed: the perfect cell's and the defect's at charges of +1, 0 and −1, and also as the trapped electron distorts it. The elements' energies are our DFT code's too, as the chemical potentials are. The structures, the spins, the orbitals that decide which states count and the relaxation that follows a capture are VASP's. So are r²SCAN's own gap and band edges above.", "At a charge of +1, it has 7 O at 2.51 to 2.67 Å, where Ba had 7 O at 2.72 to 2.86 Å. At a charge of −1, it has 7 O at 2.06 to 2.92 Å, where Ba had 7 O at 2.72 to 2.86 Å, and lies 0.3 Å off the site, and 2 O atoms have moved 0.8 to 1.0 Å off their sites. At a charge of 0 the defect has the localised electron. 28% of its orbital is on one As, with 59% in all on three O nearby. The As's 4 bonds to O, of 1.68 to 1.72 Å, lengthen by between 0.04 and 0.21 Å. The As moves 0.32 Å relative to those neighbours.", "The following capture's numbers are only for information, and aren't settled, since the energy of one of its two charges isn't. At a charge of 0 the defect can capture a hole from the valence-band top, which frees 3.99 eV. The atoms then move, by 5.7 amu^½ Å in mass-weighted distance, and give 2.45 eV to phonons, so the emission peaks at 1.54 eV. Of that relaxation, 0.32 eV is the correction for the cell's size, mostly for the ions' polarisation beyond it. The motion and its forces are only those within the cell. By the forces that set off that motion, the phonons' mean energy is 45 meV, and so the Huang–Rhys factor is 55. That makes the band 0.78 eV wide at half its height in the cold, and 0.93 eV at 300 K. The two states' parabolas cross 0.24 eV up, which is the classical barrier to capture without light. Any error in HSE06's gap passes into these energies.", "Where La has a partly filled d or f shell, its levels are less sure, since r²SCAN misplaces such a shell. At a charge of −1 the extra electrons spread widely from each of the search's usual starting structures that settled in PBEsol, whose conduction band lies too low. So four distorted starting structures were relaxed again at a k-point where that band lies 0.45 eV higher. The lowest structure that kept those electrons localised was relaxed in r²SCAN at the usual k-point, and kept them there too.", "At a charge of 0 the electron is loosely trapped. In our tests such ones came out up to 1.1 eV deeper than in HSE06, so that charge's energy and levels aren't settled.", "These numbers aren't settled, and are only for information. The charges that came out stable are +1, 0 and −1. With the Fermi level at the valence-band top, the formation energy came out at 1.83 eV at a charge of 0. A localised carrier's energy is from an orbital of the distorted cell without it, and moves with its band edge from r²SCAN to HSE06. Counted from the valence-band top, the runs put the level (+1/0) at 3.99 eV and the level (0/−1) at 4.12 eV.", "O₂ is taken as no richer than at 1000 K and 1 bar, and all else is at 0 K. With the Fermi level less than 2.15 eV above the valence-band top its energy is below zero, so it would form until it had pushed the Fermi level back.", "Only the nearest neighbours are listed, so longer bonds may be left out. HSE06 often makes so wide a gap too narrow, by a few tenths of an eV or, in the widest, by over 2 eV, so levels may lie further from one edge or both than is given, and one just inside the true gap may be missed. The edges' error also passes into the formation energies of charged states, and of those with a shallow or localised carrier."]}, "run_times": {"this_property": ["Our DFT code, r²SCAN single point (52 atoms, 16 k-points): 13 s on 16 vCPUs (AMD EPYC).", "Our DFT code, HSE06 single point (52 atoms, 8 k-points): 4.2 min on 32 vCPUs (AMD EPYC).", "Our DFT code, r²SCAN single point with band energies (52 atoms, 24 k-points, bands at 4 k-points): 19 s on 16 vCPUs (AMD EPYC).", "Our DFT code, r²SCAN DFPT Γ-point phonons, permittivity and Born charges with their ground state (52 atoms, 16 k-points, further k-points of its own for the field's response): 4.8 min on 16 vCPUs (AMD EPYC).", "pydefect, finite-size charge corrections, 17 runs: 2 to 5 s each on 4 vCPUs, summing to 44 s.", "Our DFT code, r²SCAN single point, 5 runs (104 atoms, 1 k-point): from 33 s (charged cell) to 4.1 min (spin-polarised) on 4 vCPUs (Intel Xeon), summing to 7.5 min.", "Our DFT code, r²SCAN single point with band energies (52 atoms, 24 k-points, bands at 12 k-points): 3.4 min on 4 vCPUs (Intel Xeon).", "Its runs, timed or not, include those on the perfect crystal, and any on an element, but not those behind its hull of competing phases."]}}